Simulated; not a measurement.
{"formula": "LiNbO3", "space_group": "R-3", "property": "point defect", "of": {"defect": "Li vacancy"}, "method": {"name": "HSE06 supercell at one k-point, with the atoms held where r²SCAN left them after a search in PBEsol, and corrected for its size", "program": "VASP 6.6.1, with our DFT code for the band gap and the permittivities, and pydefect 0.10.1 for the correction", "known_error": "This sort of defect wasn't checked systematically, but donors' levels deeper than 0.1 eV were 0.3 eV from measured ones on average, and anion vacancies' 0.5 eV."}, "notes": ["Charges from +3 to −1 were calculated, in a supercell of 80 atoms whose images lie 10.4 Å apart. There, at one mean-value k-point, away from Γ, VASP relaxed 15 defect structures with PBEsol, and then, with r²SCAN, the best at each charge that the defect held. A relaxation stops, often at its first step in the second functional, once it is predicted to gain under 4 meV more in the first or 8 meV in the second, and that gain is counted. One that runs out of steps may have up to 50 meV left. The size correction (after Kumagai and Oba) uses a static permittivity of 11 to 27 by axis.", "In such a compound of Nb, HSE06's gap may be too wide as well as too narrow, and the levels' depths err with it.", "The remaining notes are on the crystal's structure and ground state.", "A real form can lie above another if it is made at high pressure or temperature. DFT can also misrank two forms, as r²SCAN puts rutile above anatase, and hcp Co above bcc.", "In a wide-gap oxide of Ti, V, Nb, Ta, Mo or W, the gap in r²SCAN is typically 0 to 15% below the measured edge of absorption, by our tests."], "caution": "Some of these results are doubtful; see the notes after them.", "structure": {"cell": {"a": 5.209, "c": 14.218}, "sites": [["Li", "6c", 0, 0, 0.1432], ["Nb", "6c", 0, 0, 0.3562], ["O", "18f", 0.0289, 0.3173, 0.2556]], "relaxed_in": "r²SCAN", "starting_structure": "a measured one from the Crystallography Open Database"}, "values": {"host_band_gap_eV": 5.5, "stable_charges": null, "transition_levels": [{"charges": "+2/-1", "above_valence_band_eV": null, "below_conduction_band_eV": null}]}, "ground_state": {"method": "r²SCAN", "program": "our DFT code", "energy_above_hull_meV_per_atom": 31, "magnetic_order": "none"}, "notes_on_the_results": {"notes": ["VASP then ran HSE06 on five of the defect's structures and on the perfect cell, with the atoms held. Those are the states that were stable in r²SCAN or might become so, and the hybrid hasn't tested any other charge. The valence-band top is the perfect cell's highest level, moved by r²SCAN's step from its k-point to the true top, and the gap of 5.5 eV is HSE06's by our DFT code.", "The study in r²SCAN has these doubts. The closed shell at a charge of +1 came out unstable beside a stable open one, from whose structure it wasn't started. So a lower form or spin of it may have been missed, and its energy and levels aren't settled. With the Fermi level at the valence-band top, Nb on Li's site and a distant vacancy of Nb together cost 8.7 eV less, so there this vacancy may turn into such a pair. The hybrid ran only on its structures, so a level beside a charge of +1 isn't settled here either.", "As the Fermi level rises through the gap, the defect's charge seems to go from +2 to −1. (+2/−1) isn't settled, and came out 1.22 eV above the valence-band top and 4.28 eV below the conduction-band bottom. It takes more than one electron at once (negative U), and there the charge +1 lies 0.41 eV higher and 0 lies 0.28 eV higher.", "Counting from the valence-band top, the study from r²SCAN's energies, in the same gap, has (+2/−1) at 1.11 eV. Not all of that study's levels are settled.", "At a charge of −1, its 6 nearest O (at first 2.14 to 2.25 Å away) move about 0.1 Å outwards. At a charge of +2, with one unpaired electron and 92% of the atoms' spin on two O, its 6 nearest O (at first 2.14 to 2.25 Å away) move by up to 0.2 Å outwards and 0.5 Å inwards, and two O have formed a bond of 1.35 Å.", "At a charge of +2, HSE06 leaves a force of 1.5 eV/Å, net of any in the perfect cell, on an atom, so that state might gain up to some tenths of an eV by relaxing.", "The remaining notes are on the crystal's structure and ground state.", "The crystal lies 31 meV per atom above another structure of this formula, a measured one (COD 2101175) in space group R3c."]}, "run_times": {"this_property": ["Our DFT code, r²SCAN single point (10 atoms, 98 k-points): 4 s on 4 vCPUs (AMD EPYC).", "Our DFT code, HSE06 single point with band energies (10 atoms, 4×4×4 k-mesh, bands at 3 k-points): 20 s on 16 vCPUs (AMD EPYC).", "Our DFT code, r²SCAN single point with band energies (10 atoms, 196 k-points, bands at 4 k-points): 6 s on 4 vCPUs (AMD EPYC).", "Our DFT code, r²SCAN DFPT Γ-point phonons, permittivity and Born charges with their ground state (10 atoms, 98 k-points, further k-points of its own for the field's response): 13 s on 16 vCPUs (AMD EPYC).", "pydefect, finite-size charge corrections, 24 runs: 2 to 4 s each on 4 vCPUs, summing to 69 s.", "Its runs, timed or not, include those on the perfect crystal, and the semilocal search for the defect's structures."]}}